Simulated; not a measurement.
{"formula": "Sr2Mg6Al", "space_group": "C2/m", "property": "orbital make-up of the electronic states", "method": {"name": "r²SCAN, with Löwdin's projections of the states", "program": "our DFT code", "known_error": "In our tests on 61 crystals, our DFT code and VASP agreed within 0.05 eV on a centre and 1 point on a share nine times in ten, but another choice of orbitals often changes a share by 10 to 60% of itself, and typically moves a centre by 0.1 eV, or by 0.3 for an early metal's d and 0.7 for a metal's p."}, "notes": ["Our DFT code projects the states on free atoms' orbitals, made orthogonal by Löwdin's method, and our own script averages over energy, so counts and shares are approximate.", "A shell's centre is the mean energy of the middle 80% of its filled states, over all its element's atoms, and its marks are the means around their 10% and 90% points. Its count includes its share of the bonds, so a formally empty shell has one too.", "Energies are from the Fermi level, and states are counted down to −17 eV. A shell may have gaps between its marks, so its centre is a mean and needn't be a level. Weight in a distant band can pull a mark far out, and the centre too.", "Densities of states are of both spins, and are converged to about 5%, except beside narrow peaks and in dips. Those at the Fermi level are averaged over about 0.1 eV, so beside a steep edge they take in its tail.", "The empty d shell of Sr is projected on for the shares, and not for the counts.", "The d shell of Sr is wide enough to take in part of the neighbours' states, so its weight at the Fermi level can be too high."], "caution": "Some of these results are doubtful; see the notes after them.", "structure": {"cell": {"a": 10.529, "b": 6.647, "c": 7.203, "beta": 97.38}, "sites": [["Sr", "4i", 0.3397, 0, 0.1143], ["Mg", "4i", 0.1346, 0, 0.6871], ["Mg", "8j", 0.1128, 0.2649, 0.355], ["Al", "2a", 0, 0, 0]], "relaxed_in": "r²SCAN", "starting_structure": "a calculated one from the Alexandria database"}, "values": {"filled_shells": {"Al 3p": {"electrons_per_atom": 3.7, "centre_eV": -1.67, "lower_mark_eV": -3.6, "upper_mark_eV": -0.4}}, "states_at_the_fermi_level_per_eV_per_atom": 0.44, "mean_states_per_eV_per_atom_in_ranges_from_the_fermi_level": {"−1.5 to 0 eV": 0.51, "−0.3 to 0 eV": 0.5, "0 to 0.3 eV": 0.47, "0 to 1.5 eV": 0.51}, "shares_at_the_fermi_level_percent": {"Sr 4d": 35, "Al 3p": 11, "the rest": 54}, "states_at_the_fermi_level_per_eV_per_atom_of_its_element": {"Sr 4d": 0.7, "Al 3p": 0.44}}, "ground_state": {"method": "r²SCAN", "program": "our DFT code", "energy_above_hull_meV_per_atom": 65, "magnetic_order": "none"}, "notes_on_the_results": {"notes": ["Within 1.5 eV of the Fermi level the density of states, per eV and atom and averaged over about 0.1 eV, is highest (0.61) at −0.50 eV. Within 1.5 eV of the Fermi level it is lowest (0.40) at −1.40 eV.", "The rest of the states lies in shells that aren't named, such as most elements' outer s, or in no orbital, as between the atoms. At the Fermi level it is so large that the named shells are a poor description. Most metals' empty p shells aren't projected on, so their neighbours' counts and shares take in part of that weight."]}, "run_times": {"this_property": ["Our DFT code, r²SCAN single point with density of states, 2 runs (9 atoms, 245 k-points, 1,296-point k-mesh for the density of states): 25 to 26 s each on 16 vCPUs (AMD EPYC).", "Of these, the runs added for the analysis of the shells (methods run: r²SCAN) used 6.9 vCPU-minutes.", "Of these, the runs added for the analysis of the Fermi level (methods run: r²SCAN) used 6.7 vCPU-minutes.", "A calculation may also rest on runs that weren't added for it."]}}